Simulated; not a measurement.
{"formula": "CsTlTiCl6", "space_group": "P312", "property": "electric field gradients and quadrupole couplings", "method": {"name": "r²SCAN+rVV10", "program": "dft", "known_error": "In our tests on 74 crystals, 83 quadrupole couplings of various elements lay typically 10% from the measured ones, and within 25% four times in five, though small ones can be far off."}, "notes": ["The gradients are for atoms at rest. Vzz is the tensor's principal value of largest size. A coupling is the size of eQVzz/h, for the isotope's tabulated quadrupole moment Q (Stone, IAEA, INDC(NDS)-0833, 2021).", "Spin–orbit coupling is left out, which can move the gradients at and beside Tl. In our tests it moved some heavy elements' by next to nothing, and Bi's in Bi₂Se₃ by over half.", "We haven't compared a gradient at Tl with measurement, so the known error doesn't cover it.", "The remaining notes are on the crystal's structure and ground state.", "The gap of a halide in r²SCAN+rVV10 is typically 25 to 35% too narrow, by our tests."], "values": {"sites": {"Cs": {"Vzz_1e21_V_per_m2": 0.45, "asymmetry": 0.0, "isotope": "133Cs", "quadrupole_coupling_size_MHz": 0.037, "highest_NQR_line_MHz": 0.008}, "Tl": {"Vzz_1e21_V_per_m2": 7.9, "asymmetry": 0.0}, "Ti": {"Vzz_1e21_V_per_m2": -0.18, "asymmetry": 0.0, "isotope": "49Ti", "quadrupole_coupling_size_MHz": 1.08, "highest_NQR_line_MHz": 0.231}, "Cl": {"Vzz_1e21_V_per_m2": 8.22, "asymmetry": 0.37, "Vzz_axis": "towards a neighbouring Ti", "isotope": "35Cl", "quadrupole_coupling_size_MHz": 16.2, "highest_NQR_line_MHz": 8.3}}}, "structure": {"cell": {"a": 7.476, "c": 6.44}, "sites": [["Cs", "1a", 0, 0, 0], ["Tl", "1d", "1/3", "2/3", 0.5], ["Ti", "1f", "2/3", "1/3", 0.5], ["Cl", "6l", 0.4135, 0.0745, 0.7121]], "relaxed_in": "r²SCAN+rVV10", "starting_structure": "a calculated one from the Alexandria database"}, "ground_state": {"method": "r²SCAN+rVV10", "program": "dft", "energy_above_hull_meV_per_atom": 112, "magnetic_order": "none"}, "notes_on_the_results": {"notes": ["By Löwdin's projections, Cl's p orbital along the axis of Vzz holds 1.71 electrons, and the two across it 1.85 each on average. These counts move charge from anions to cations, so they compare only between sites with like neighbours, and to about 0.03 electron. In our tests an imbalance of under 0.2 electron followed the gradient poorly."]}, "run_times": {"this_property": ["r²SCAN+rVV10 single point with electric field gradients (9 atoms, 150 k-points): 25 s on 4 vCPUs (Intel Xeon).", "r²SCAN+rVV10 single point (9 atoms, 150 k-points): 41 s on 4 vCPUs (Intel Xeon).", "Together these used 4.4 vCPU-minutes."]}}